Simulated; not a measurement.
{"formula": "SrNi4Ge2", "space_group": "I4/mcm", "property": "Bader charges", "method": {"name": "r²SCAN, with Bader's analysis of the density", "program": "our DFT code", "known_error": "In our tests on over 100 crystals, our DFT code's and VASP's mean charges of an element differed by 0.01 e in the median, and by about 0.3 e at most, in perchlorates, where our DFT code's match a calculation with all the electrons."}, "notes": ["A Bader charge is not an oxidation state: in a salt it's usually smaller, and in an alloy it also counts how the atoms share the space.", "Our own script averages the atoms' charges, and gives any maximum of the density on a bond between two like atoms of a non-metal or metalloid to those atoms.", "Electrons between the atoms, as in an electride, count as an atom's unless the density has a maximum there."], "structure": {"cell": {"a": 7.543, "c": 7.25}, "sites": [["Sr", "4a", 0, 0, 0.25], ["Ni", "16l", 0.1411, 0.6411, 0.1629], ["Ge", "8h", 0.3452, 0.8452, 0]], "relaxed_in": "r²SCAN", "starting_structure": "a calculated one, made by putting other elements into a structure from the Materials Project or the Crystallography Open Database and relaxing it with the learned potential PET-OMat"}, "values": {"mean_charges_e": {"Sr": 1.32, "Ni": -0.23, "Ge": -0.19}, "mean_basin_volumes_Å3": {"Sr": 17.1, "Ni": 12.9, "Ge": 17.2}}, "ground_state": {"method": "r²SCAN", "program": "our DFT code", "energy_above_hull_meV_per_atom": 67, "magnetic_order": "none"}, "run_times": {"this_property": ["Our DFT code, r²SCAN single point with Bader charges (14 atoms, 8×8×8 k-mesh): 45 s on 4 vCPUs (AMD EPYC)."]}}